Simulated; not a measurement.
{"material": "amorphous Zn₄₃In₃₃Ga₂₄ oxide", "nominal_atomic_percent": {"Ga": 10.5, "In": 14.44, "O": 56.24, "Zn": 18.82}, "how_its_cells_were_made": "The learned potential PET-MAD-S 1.6 cooled 6 melts of about 101 atoms (starting temperature 3100 to 3600 K) at 68 to 79 K/ps, with its pressure corrected to DFT's, to 45% of their starting temperature, and then to 300 K in a few ps. VASP, in r²SCAN+rVV10 without spin, then relaxed each glass's atoms and volume at 0 K. Springs kept the hot anions from pairing. So fast a quench leaves more disorder than a real glass has, and the composition may really crystallise or unmix.", "cell": "Number 4 of 6. One cell's values scatter about the glass's.", "atoms_in_the_cell": {"Ga": 10, "In": 14, "O": 55, "Zn": 19}, "structure": {"method": "A learned potential's quench, last relaxed in r²SCAN+rVV10 by our DFT code.", "cubic_cell_side_angstrom": 10.683, "positions_angstrom": {"Ga": [[0.64, 8.29, 1.17], [10.1, 5.66, 2.28], [3.86, 0.85, 3.14], [10.43, 3.62, 7.78], [6.43, 7.36, 10.11], [5.92, 3.55, 6.6], [6.76, 1.27, 4.62], [4.97, 1.62, 9.93], [4.71, 4.18, 4.04], [1.05, 0.28, 8.58]], "In": [[9.15, 3.6, 4.91], [3.95, 8.66, 1.08], [9.09, 8.96, 8.46], [7.1, 6.13, 4.18], [3.73, 6.88, 5.93], [4.52, 4.75, 1.21], [8.64, 9.13, 4.99], [7.25, 4.18, 9.86], [0.53, 1.12, 5.15], [6.89, 2.57, 2.01], [10.24, 2.96, 0.07], [4.31, 5.86, 8.86], [9.31, 0.32, 2.19], [8.39, 1.24, 7.81]], "O": [[1.34, 1.7, 9.77], [1.62, 0.53, 6.84], [5.36, 1.95, 3.57], [9.76, 2.14, 6.44], [8.15, 2.14, 3.74], [5.4, 6.93, 7.3], [4.02, 1.92, 8.32], [10.03, 10.52, 4.06], [8.05, 9.97, 6.93], [6.11, 4.46, 2.77], [0.24, 4.49, 9.44], [2.87, 8.51, 5.0], [7.72, 7.99, 3.36], [2.03, 5.99, 4.86], [0.61, 4.41, 1.55], [0.94, 7.11, 10.48], [0.62, 3.08, 4.34], [9.91, 0.11, 8.87], [4.68, 9.76, 7.1], [4.51, 9.89, 2.68], [8.9, 3.03, 8.8], [5.82, 5.66, 10.56], [9.04, 5.3, 3.71], [6.62, 1.83, 6.4], [6.84, 10.18, 4.56], [6.44, 8.43, 0.99], [4.3, 3.53, 5.74], [2.86, 1.0, 4.73], [2.0, 9.48, 1.25], [6.65, 1.04, 9.11], [3.21, 4.51, 10.14], [10.24, 7.34, 8.24], [0.62, 7.13, 2.68], [2.67, 6.39, 7.71], [7.81, 7.29, 6.03], [9.08, 6.29, 0.91], [3.27, 4.22, 2.88], [5.53, 2.94, 0.37], [8.33, 3.41, 0.77], [3.48, 6.65, 1.53], [4.51, 7.83, 9.82], [7.26, 4.5, 5.75], [5.83, 4.28, 8.25], [7.86, 6.12, 9.09], [9.71, 9.22, 1.1], [0.08, 1.58, 1.52], [5.01, 6.01, 4.53], [4.6, 10.56, 10.44], [10.15, 4.85, 6.41], [1.99, 9.44, 8.9], [7.13, 8.81, 9.15], [2.88, 1.72, 1.88], [10.41, 8.3, 5.65], [7.32, 0.43, 1.57], [1.61, 3.34, 7.25]], "Zn": [[1.48, 7.6, 8.61], [3.02, 2.16, 6.42], [1.64, 5.39, 0.14], [1.36, 4.47, 5.66], [8.31, 7.92, 1.53], [1.72, 0.64, 0.79], [6.4, 8.67, 7.11], [9.77, 6.7, 6.41], [3.91, 9.44, 8.9], [2.49, 3.11, 9.02], [5.47, 0.71, 7.51], [1.61, 3.01, 2.63], [7.14, 5.93, 7.28], [6.66, 10.23, 10.58], [1.13, 7.86, 4.51], [6.37, 9.47, 2.82], [9.78, 6.16, 9.77], [2.52, 6.1, 3.04], [3.05, 10.09, 5.96]]}}, "density": {"method": "The volume that VASP's r²SCAN+rVV10 gave after the learned potential's quench.", "known_error": "It was 4% from the measured density (root mean square) in 45 oxide glasses and dense films.", "g_per_cm3": 6.03}, "thermal_conductivity": {"method": "Calculated by the harmonic theory of Allen and Feldman, in r²SCAN+rVV10 without spin, by our plane-wave PAW DFT code. That relaxed the cell's atoms again at its volume, to 0.003 eV/Å, and found its force constants by perturbation theory, at 500 eV and Γ. They were interpolated to 4×4×4 wavevectors, with the long-ranged forces of the Born charges. A mode's diffusivity sums its couplings to the others by the heat flux, and we gave that sum's delta function a Gaussian's standard deviation of 0.99 meV, which is four spacings of the lower half of the modes. The modes have Bose–Einstein statistics, and the structure is frozen at every temperature. Anharmonicity, the long free paths of sound waves, any electrons' heat and a film's interfaces are left out.", "known_error": "It usually reads low, and it failed its check on films. For about 55 bulk oxide glasses at room temperature, it gave a median 0.8 of the measured value, and 0.65 to 1.1 for eight in ten. About a quarter of those were measured as diffusivities, which we multiplied by our own heat capacities. For 19 oxide and nitride films the median was 0.8 too, but that range was 0.5 to 1.6, and it predicted the changes between one laboratory's films no better than assuming none. In–Zn and In–Ga–Zn oxides read 0.45 to 0.75, and no oxide of Hf or Zr could be checked. Other temperatures are nearly unchecked, and the cold values can be much lower still, as Si₃N₄'s was at 100 K.", "at_300_k_w_per_m_k": 0.754, "along_x_y_and_z_at_300_k_w_per_m_k": [0.746, 0.764, 0.751], "by_temperature_w_per_m_k": {"100 K": 0.442, "150 K": 0.57, "200 K": 0.655, "250 K": 0.714, "300 K": 0.754, "400 K": 0.802, "500 K": 0.828, "600 K": 0.843}}, "dielectric_response": {"method": "Perturbation theory in r²SCAN+rVV10 by our DFT code, on a shifted 2×2×2 mesh, with the ions' part from the harmonic modes at Γ. One soft mode can dominate that part in a cell.", "known_error": "These weren't themselves checked against measurements. In 356 oxide cells both constants were a median 2% above those of a method in VASP, whose static constant erred by about 25% against measured oxides. That one was 1.6 to 1.8 times too high for five of nine films with much La or Zr, and only 0.4 to 0.6 of the four highest measured constants, those of Nb₂O₅, SrTa₂O₆, LaLuO₃ and a bismuth borate.", "electronic_dielectric_constant": 4.19, "static_dielectric_constant": 13.3, "mean_born_charges_e": {"Ga": 2.86, "In": 3.22, "O": -2.08, "Zn": 2.13}}, "run_times": ["r²SCAN+rVV10 relaxation, perturbation theory with a field and Allen–Feldman sums in our DFT code (98 atoms): 691 s on 16 vCPUs (AMD EPYC)."]}